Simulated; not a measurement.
{"formula": "Cs3AcTh2Te6", "space_group": "C2/m", "property": "electric field gradients and quadrupole couplings", "method": {"name": "r²SCAN+rVV10", "program": "dft", "known_error": "In our tests on 74 crystals, 83 quadrupole couplings of various elements lay typically 10% from the measured ones, and within 25% four times in five, though small ones can be far off."}, "notes": ["The gradients are for atoms at rest. Vzz is the tensor's principal value of largest size. A coupling is the size of eQVzz/h, for the isotope's tabulated quadrupole moment Q (Stone, IAEA, INDC(NDS)-0833, 2021). A site's number counts its element's sites in the structure's order.", "Spin–orbit coupling is left out, which can move the gradients at and beside Th and Te. In our tests it moved some heavy elements' by next to nothing, and Bi's in Bi₂Se₃ by over half.", "We haven't compared a gradient at Ac and Th with measurement, so the known error doesn't cover it."], "caution": "Some of these results are doubtful; see the notes after them.", "values": {"sites": {"Cs1": {"Vzz_1e21_V_per_m2": -8.93, "asymmetry": 0.06, "Vzz_axis": "at 36° to its shortest bond (to Te)", "isotope": "133Cs", "quadrupole_coupling_size_MHz": 0.741, "highest_NQR_line_MHz": 0.159}, "Cs2": {"Vzz_1e21_V_per_m2": -8.67, "asymmetry": 0.01, "Vzz_axis": "at 43° to its shortest bond (to Te)", "isotope": "133Cs", "quadrupole_coupling_size_MHz": 0.719, "highest_NQR_line_MHz": 0.154}, "Ac": {"Vzz_1e21_V_per_m2": 4.88, "asymmetry": 0.14}, "Th": {"Vzz_1e21_V_per_m2": -1.46, "asymmetry": 0.29, "isotope": "229Th", "quadrupole_coupling_size_MHz": 110, "highest_NQR_line_MHz": 32.5}, "Te1": {"Vzz_1e21_V_per_m2": -1.19, "asymmetry": 0.37}, "Te2": {"Vzz_1e21_V_per_m2": -1.08, "asymmetry": 0.21}}}, "structure": {"cell": {"a": 7.993, "b": 13.846, "c": 9.384, "beta": 106.52}, "sites": [["Cs", "2a", 0, 0, 0], ["Cs", "4g", 0, 0.3386, 0], ["Ac", "2d", 0, 0.5, 0.5], ["Th", "4h", 0, 0.1674, 0.5], ["Te", "4i", 0.2189, 0, 0.7016], ["Te", "8j", 0.2423, 0.3262, 0.7045]], "relaxed_in": "r²SCAN+rVV10", "starting_structure": "a calculated one from the Alexandria database"}, "ground_state": {"method": "r²SCAN+rVV10", "program": "dft", "energy_above_hull_meV_per_atom": 32, "magnetic_order": "none"}, "notes_on_the_results": {"notes": ["At Ac, Th, Te1 and Te2, a coarser mesh of k-points may change the gradient by up to a quarter, or by 0.04 × 10²¹ V/m² where it is small."]}, "run_times": {"this_property": ["r²SCAN+rVV10 single point with electric field gradients, 2 runs (12 atoms): 14 s (200 k-points) and 23 s (360 k-points) on 16 vCPUs (AMD EPYC)."]}}